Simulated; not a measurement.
{"formula": "Bi(BF4)3", "space_group": "P6_3/m", "property": "point defect", "of": {"defect": "B vacancy"}, "method": {"name": "r²SCAN supercell at one k-point, searched from several starting structures in PBEsol, corrected for its size, and set against HSE06's band edges", "program": "VASP 6.6.1, with our DFT code for the band edges and the permittivity, and pydefect 0.10.1 for the correction"}, "notes": ["Charges from +3 to −3 were calculated, in a supercell of 96 atoms whose images lie 10.6 Å apart. There, at one mean-value k-point, away from Γ, VASP relaxed 47 defect structures with PBEsol, and then, with r²SCAN, the best at each charge that the defect held. A relaxation stops, often at its first step in the second functional, once it is predicted to gain under 4 meV more in the first or 8 meV in the second, and that gain is counted. One that runs out of steps may have up to 50 meV left. The size correction (after Kumagai and Oba) uses a static permittivity of 7.1 to 12.9 by axis.", "The band edges are HSE06's, by our DFT code, 8.0 eV apart. Aligned by the mean electrostatic potential, HSE06's valence-band top lies 0.99 eV below r²SCAN's, and its conduction-band bottom 0.28 eV above r²SCAN's, whose gap is 6.68 eV with the supercell's settings. These values leave out spin–orbit coupling, which narrows the ground state's gap by 1.62 eV. Unless it is said below, a deep level stays put while those edges move, so its depth changes by that edge's shift.", "Only the nearest neighbours are listed, so longer bonds may be left out.", "The remaining notes are on the crystal's structure and ground state.", "Without spin–orbit coupling, the gap in r²SCAN of a compound of Pb, Bi or Po can be far wider than the real one, as it is in PbTe and Bi₂Te₃.", "With spin–orbit coupling a gap in r²SCAN is usually too narrow, so it needn't be nearer the real one than the gap without."], "caution": "Some of these results are doubtful; see the notes after them.", "structure": {"cell": {"a": 8.947, "c": 5.754}, "sites": [["Bi", "2c", "1/3", "2/3", 0.25], ["B", "6h", 0.3836, 0.0923, 0.25], ["F", "6h", 0.0245, 0.4738, 0.25], ["F", "6h", 0.2123, 0.0115, 0.25], ["F", "12i", 0.2018, 0.7456, 0.5515]], "relaxed_in": "r²SCAN", "starting_structure": "a guess, made by putting other elements into another crystal's structure, and relaxing or resizing it with learned potentials"}, "values": {"stable_charges": null, "transition_levels": null, "formation_energy_with_fermi_level_at_valence_band_top_eV": null, "formation_energy_with_fermi_level_in_mid_gap_eV": null}, "ground_state": {"method": "r²SCAN", "program": "our DFT code", "energy_above_hull_meV_per_atom": 0, "magnetic_order": "none"}, "notes_on_the_results": {"notes": ["The defect's levels aren't settled, since at a charge of +3, +2 and −3 a run didn't finish or didn't settle.", "The study goes on without counting those runs of the defect, so none of the numbers below is settled. As the Fermi level rises through the gap, the defect's charge goes from +3 to +1, then 0, then −1, then −2, then −3. (+3/+1) lies 0.41 eV above the valence-band top and 7.54 eV below the conduction-band bottom. It takes more than one electron at once (negative U), and there the charge +2 lies 0.73 eV higher. (+1/0) lies 1.74 eV above the valence-band top and 6.22 eV below the conduction-band bottom. (0/−1) lies 2.09 eV above the valence-band top and 5.86 eV below the conduction-band bottom. (−1/−2) lies 2.84 eV above the valence-band top and 5.12 eV below the conduction-band bottom. (−2/−3) lies 2.97 eV above the valence-band top and 4.98 eV below the conduction-band bottom.", "At a charge of −3, one F atom nearby moves 1.6 Å away from the site, and then has 1 Bi at 2.04 Å, while one other F atom moves 0.8 Å. At a charge of −2, with one unpaired electron and 94% of the atoms' spin on two F, one F atom nearby moves 1.6 Å away from the site, and then has 1 Bi at 2.03 Å. At a charge of −1, one F atom nearby moves 1.8 Å, into the empty site, and then has 2 F at 1.68 Å. At a charge of 0, with one unpaired electron and 95% of the atoms' spin on two F, one F atom nearby moves 1.4 Å, and then has 1 F at 1.41 Å, while one other F atom moves 0.8 Å away from the site. At a charge of +1, one F atom nearby moves 1.5 Å, and then has 1 F at 1.42 Å, while 3 other F atoms move 0.9 to 1.0 Å, and 4 atoms have between them formed 2 F–F bonds of 1.43 Å.", "Formation energy, not settled: 0.20 eV with the Fermi level in mid-gap (1.67 eV at the valence-band top and −11.73 eV at the conduction-band bottom), under the conditions of growth that favour the defect most, with a chemical potential, counted from the element at 0 K, of −8.90 eV for B, in equilibrium with F₂ gas at 1000 K and 1 bar and solid BiF₃ from the Materials Project. Under the conditions that favour it least, it costs 7.88 eV more. Where the energy is below zero, the defect would form until it had moved the Fermi level.", "At a charge of −2 the defect can capture an electron from the conduction-band bottom, which frees 4.98 eV. Its luminescence isn't settled, since its levels aren't, so these numbers are only for information. The atoms then move, by 6.5 amu^½ Å in mass-weighted distance, and give 2.60 eV to phonons, so the emission peaks at 2.38 eV. Of that relaxation, 0.68 eV is the correction for the cell's size, mostly for the ions' polarisation beyond it. The motion and its forces are only those within the cell. By the forces that set off that motion, the phonons' mean energy is 65 meV, and so the Huang–Rhys factor is 40. That makes the band 0.97 eV wide at half its height in the cold, and 1.05 eV at 300 K. The two states' parabolas cross 0.55 eV up, which is the classical barrier to capture without light. Any error in HSE06's gap passes into these energies.", "At a charge of +3, +2, +1, −1 and −3 at least one starting structure didn't settle, or rearranged the whole cell, and is left out. At a charge of −1 or above, the vacancy's holes can bond the anions around it in many ways. So further starting structures brought those anions together, or moved one towards the empty site. The most promising new structures, if any, were also relaxed in r²SCAN, and count where it finds them clearly lower. A still lower one isn't ruled out."], "on_the_method": {"known_error": "This sort of defect wasn't checked systematically, but donors' levels deeper than 0.1 eV were 0.4 eV from measured ones on average, and anion vacancies' 0.6 eV; formation energies were 0.5 eV off for Schottky and Frenkel pairs, nearly all in halides, and a like calculation of neutral oxygen vacancies was 0.8 eV off."}}, "run_times": {"this_property": ["Our DFT code, HSE06 single point with band energies (32 atoms, 36 k-points, bands at 1 k-point): 1.9 min on 16 vCPUs (AMD EPYC).", "Our DFT code, r²SCAN single point with band energies (32 atoms, 80 k-points, bands at 4 k-points): 8 s on 16 vCPUs (AMD EPYC).", "Our DFT code, r²SCAN DFPT Γ-point phonons, permittivity and Born charges with their ground state (32 atoms, 36 k-points, further k-points of its own for the field's response): 67 s on 16 vCPUs (AMD EPYC).", "pydefect, finite-size charge corrections, 45 runs: 2 to 4 s each on 4 vCPUs, summing to 1.9 min.", "Its runs, timed or not, include those on the perfect crystal, and any on an element, but not those behind its hull of competing phases."]}}